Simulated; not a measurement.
{"step": "SiH2I2* → SiH2I* + I*", "covered_by": "Cl*, 14 in the cell, or 10.3 a nm²", "face": "C54-TiSi₂(111)", "about": "Part of a network of reactions for the thermal atomic layer deposition of TiSi2 on itself. The slab was cut from the crystal at rev-vdW-DF2's lattice (a = 4.805, b = 8.267, c = 8.541 Å), and is 6.9 Å thick, with its lowest 42% of atoms held and Si outermost. In rev-vdW-DF2 it had the lowest surface energy of 26 endings of 9 low-index faces that aren't polar, each in its smallest cell, at chemical potentials midway between those of the film's equilibria with its two neighbouring solids. In rev-vdW-DF2's tests of this slab with Cl, CO and an adatom, a finer k-mesh than the energies' moved an energy of adsorption by up to 0.01 eV (1.1%), a wider cell (where the site was the same) by 0.006 eV (0.5%), and more held layers by 0.04 eV (3.5%), where the percentages are of those energies' mean size. The film is taken to be this form of the crystal, though it may grow in another, or be amorphous.", "method": "Plane-wave PAW DFT in our DFT code. rev-vdW-DF2 made the structures and vibrations, from starts that learned potentials proposed, and r²SCAN+rVV10, optB88-vdW and RPBE are single points on those structures. optB88-vdW is close kin to rev-vdW-DF2, so their agreement shows little. RPBE has no dispersion, so it binds large fragments too weakly, to the slab and to each other. A star marks what is adsorbed. Energies are electronic, with no zero-point energy unless they say so. PET-MAD ran with D3 dispersion. The slab is Ti24Si48, with its lowest 30 atoms held, in a cell of 1.36 nm² by 27.5 Å, with a dipole correction. Its k-mesh is 2×2 shifted for structures and 3×3 for energies, which are extrapolated from a Gaussian smearing of 0.2 eV. Each energy had a search for lower electronic states. rev-vdW-DF2's also tested for a magnet, and the other methods have spin only where it found one. In a bond or a structure the slab's atoms are marked (s) and the layer's (l), and z is from the slab's highest atom under the layer alone. Atoms count as bonded within 1.22 times the sum of their covalent radii plus 0.1 Å, and hollows of different stacking aren't told apart. Wavenumbers are with the slab held still, so by the reduced mass the stretch of a bond to one of its atoms is too low, by up to about half where that atom is much the lighter. The layer is held still too, so the stretch of a heavy atom's bond to one of its light atoms can be several times too low. The layer's copies are spectators, and whatever the equation names is added to them. Every structure has that same count, which stay whole on the slab but are arranged anew, and its energy is taken against the layer alone, as its own search arranged it, which needn't be the lowest way. What is added can squeeze the spectators into the rest of a small cell, which can cost more than on a wide face at this coverage. Only a metal atom that is added, bare or in a complex, may bond to spectators, and not if one of its ligands is their like. Any other bond to one counts as another species, and so as another step. Whether such a layer would form, or last at a process's temperature, isn't tested here. Each reactant and product is at its lowest found, in a cell of its own with the whole layer. But SiH2I2* was sought by landing the free molecule, so a lower form may lie behind a barrier. A path may pass through such a form, and the values still count from the given one.", "the_layer_alone_in_rev-vdW-DF2": {"copies_by_their_bonds": {"Cl to 1 Si and 1 Ti": 6, "Cl to 1 Si": 6, "Cl to 1 Si and 2 Ti": 2}, "it_rebuilds_the_face": "It moves atoms of the slab by up to about 1.6 Å."}, "search": "The learned potential PET-MAD began 36 scans and 80 guesses with the bonds half made, tried tops in 144 further arrangements of the spectators, and refined the lowest. A further search put DFT's top on the clean face among the spectators. DFT tried only the lowest few paths, and a lower one may exist. Moves between sites, of the spectators too, are taken to be faster than the step.", "known_errors": ["Against 15 barriers of small molecules on Ru, Rh, Ir and NiAl, derived from measurements (three are those of functionals that match molecular beams, one of them RPBE), the mean absolute error was 0.41 eV (46% of the mean size) in rev-vdW-DF2, 0.50 (55%) in r²SCAN+rVV10, 0.35 (39%) in optB88-vdW and 0.16 (18%) in RPBE. On average rev-vdW-DF2 put the 7 from the gas 0.56 eV (77%) too low, the 5 splittings on the surface 0.29 eV (31%) too low and the 3 recombinations 0.28 eV (22%) too high. In rev-vdW-DF2, 29 differences between them of over 0.2 eV (0.87 on average) were 58% off, and 86% had the right sign. So rev-vdW-DF2 missed our pass mark (0.2 eV and 25%, with differences under 50% off and 85% right in sign). RPBE met it. Trends between faces are barely tested. No measured case had a halogen, a precursor or a large ligand, or was on Mo or a silicide.", "That check is of clean faces. Among spectators only two values were checked, water's binding among O on Ru and CO's barrier to burning among O on Rh (with 0.44 of a layer, against the measured 0.5), and the mean absolute error was 0.18 eV (20% of the mean size) in rev-vdW-DF2, 0.33 (37%) in r²SCAN+rVV10, 0.18 (21%) in optB88-vdW and 0.27 (30%) in RPBE. These are too few for a pass.", "A lower arrangement may exist. A fragment that is no step's reactant has seldom had such a start.", "Of 161 random states and tops on covered faces, a search twice as long from another seed found one lower by over 0.1 eV for 29 (18%), by 1.12 eV at most, and only a higher one for 25. It found one for 1 of the 2 that had none.", "In 14 random cases with no spin in the narrower cells, VASP's r²SCAN+rVV10 gave the saddles' heights over their two ends within 0.008 eV of this program's on average (1.0% of their mean size), and 0.04 eV at worst."], "outcome": "In DFT a rough band between a minimum of the reactants and one of the products showed no saddle above both, so the top is the highest minimum on it.", "top_above_the_reactants_eV": {"covered": {"r²SCAN+rVV10": 2.57, "optB88-vdW": 2.39, "RPBE": 3.09}, "clean": {"r²SCAN+rVV10": 0.41, "optB88-vdW": 0.41, "RPBE": 0.25}}, "top_above_the_free_molecule_eV": {"covered": {"r²SCAN+rVV10": 2.05, "optB88-vdW": 1.71, "RPBE": 3.39, "signs": "agree"}, "clean": {"r²SCAN+rVV10": -0.09, "optB88-vdW": -0.17, "RPBE": 0.59}}, "top_above_the_products_eV": {"covered": {"r²SCAN+rVV10": 2.4, "optB88-vdW": 2.33}, "clean": {"r²SCAN+rVV10": 1.34, "optB88-vdW": 1.28, "RPBE": 1.09}}, "reaction_energy_eV": {"covered": {"r²SCAN+rVV10": 0.17, "RPBE": 0.82, "signs": "agree"}, "clean": {"rev-vdW-DF2": -0.97, "r²SCAN+rVV10": -0.92, "optB88-vdW": -0.87, "RPBE": -0.84}}, "rise_of_the_top_from_the_clean_face_eV": {"r²SCAN+rVV10": 2.14, "optB88-vdW": 1.88, "RPBE": 2.8, "signs": "agree"}, "rates": {"about": "By transition-state theory, at kT/h over the highest in free energy of the top and the two sides, with no tunnelling, diffusion or count of equivalent paths. Where two fragments meet, a constant is per site, and is to be multiplied by both coverages. The adsorbate's atoms vibrate harmonically on a rigid slab, with imaginary modes and those under 50 cm⁻¹ raised to that, which understates the entropy of what is loosely bound. They leave out the layer's own vibrations and the entropy of its arrangements.", "°C": [200, 300, 400], "forward": {"rev-vdW-DF2_zero_point_change_to_the_top_eV": -0.11, "rev-vdW-DF2_prefactor_over_the_top_at_300_°C_per_s": "1.8e+13", "log10_rate_constant_per_s": {"rev-vdW-DF2": [-10.5, -6.2, -3.2], "r²SCAN+rVV10": [-13.1, -8.4, -5.1], "optB88-vdW": [-11.2, -6.8, -3.7], "RPBE": [-18.6, -12.9, -8.9], "range": [8.1, 6.7, 5.7], "range_without_RPBE": [2.6, 2.2, 1.9]}}, "backward": {"rev-vdW-DF2_zero_point_change_to_the_top_eV": -0.1, "rev-vdW-DF2_prefactor_over_the_top_at_300_°C_per_s": "4.3e+13", "log10_rate_constant_per_s": {"rev-vdW-DF2": [-9.5, -5.3, -2.4], "r²SCAN+rVV10": [-11.0, -6.6, -3.4], "optB88-vdW": [-10.3, -6.0, -3.0], "RPBE": [-9.5, -5.4, -2.4], "range": [1.5, 1.3, 1.0], "range_without_RPBE": [1.5, 1.3, 1.0]}}, "from_the_gas": {"about": "Of an ideal gas that is trapped at every collision, and then either leaves or takes this step, on 15 sites a nm². It assumes a free way to where the path begins, which may be a ready hole in the layer, so the real chance may be orders of magnitude lower.", "collisions_per_site_and_s_at_10_Pa": [4800.0, 4400.0, 4000.0], "log10_chance_per_collision_if_the_way_in_is_free": {"rev-vdW-DF2": [-22.6, -19.1, -16.6], "r²SCAN+rVV10": [-25.2, -21.3, -18.5], "optB88-vdW": [-21.6, -18.3, -15.9], "RPBE": [-39.5, -33.1, -28.5], "range": [17.9, 14.8, 12.6], "range_without_RPBE": [3.6, 3.0, 2.6]}}}, "in_rev-vdW-DF2": {"apart": {"SiH2I2*": "it lies clear of the slab", "I*": "I to 1 Si", "SiH2I*": "Si to 1 Si"}, "along_the_path": {"before": {"eV_against_the_top_on_the_structures_mesh": -1.61, "parting_Si2–I5_Å": 2.47, "bonded": "it lies clear of the slab"}, "top": {"eV_against_the_top_on_the_structures_mesh": 0.0, "parting_Si2–I5_Å": 4.58, "bonded": "H to 1 Si; I to 1 Si"}, "after": {"eV_against_the_top_on_the_structures_mesh": 0.0, "parting_Si2–I5_Å": 4.58, "bonded": "H to 1 Si; I to 1 Si"}}, "at_the_top": {"bonds_to_the_slab_Å": {"I5–Si(s)": [2.59]}, "own_bonds_Å": {"I1–Si2": 2.47, "Si2–H3": 1.67, "Si2–H4": 1.51}, "bader_charge_e": -0.37, "bader_charges_e": {"I1": -0.42, "Si2": 1.47, "H3": -0.5, "H4": -0.61, "I5": -0.31}, "work_function_eV": {"the_layer_alone": 5.46, "with_it": 5.49}, "moment_of_the_cell_μB": 0.3, "wavenumbers_cm-1": "18 23 43 64 67 80 106 150 318 415 501 659 884 1126 2034", "to_the_nearest_spectators_Å": ["I5–Cl(l) 3.31", "I5–Cl(l) 3.43", "I5–Cl(l) 3.44"], "structure_Å": "I1 0.00 0.00 4.26; Si2 -1.16 1.59 2.77; H3 -0.59 1.37 1.22; H4 -0.57 2.90 3.23; I5 -5.60 2.51 2.13; Si(s) 0.13 1.96 -0.33; Si(s) -6.00 2.83 -0.41; Cl(l) -2.95 3.67 0.52; Cl(l) -7.95 4.98 1.83; Cl(l) -6.61 -0.32 0.45"}}, "notes": ["SiH2I2* is bound differently on the clean face (I to 1 Ti), so the two faces' values are of unlike states.", "The two faces' tops are bound in unlike ways, so their difference includes a change of path.", "In RPBE the reactant lies above the free molecule at this structure, so barriers and rates from that state mean little there."], "doubts": ["Some of these results are doubtful; see the notes after them."], "notes_on_the_results": {"doubts": ["SiH2I2*, with the layer, moves an atom of the slab by about 2.08 Å, so it doesn't simply lie on the face as that was cut.", "SiH2I2* on the clean face has a pose 0.46 eV lower in rev-vdW-DF2 that counts as broken, though its Si–H distance is only 2.06 Å, so its energy depends on where a bond is taken to end.", "In rev-vdW-DF2 2 of 5 starts of SiH2I2* on the clean face didn't stay as they were. The lowest of those became SiHI2* + H*, 0.46 eV below the given state, which may be short-lived.", "On PET-MAD 17 of 112 starts of SiH2I2* on the clean face broke up, so it may split as it lands. Its state is only the lowest that stayed whole.", "I*, with the layer, moves an atom of the slab by about 2.19 Å, so it doesn't simply lie on the face as that was cut.", "In rev-vdW-DF2 2 of 5 starts of I* didn't stay as they were. The lowest of those moved an atom of the surface by 2.3 Å, 0.04 eV above the given state.", "SiH2I*, with the layer, moves an atom of the slab by about 2.11 Å, so it doesn't simply lie on the face as that was cut.", "The top, with the layer, moves an atom of the slab by about 2.13 Å, so it doesn't simply lie on the face as that was cut."]}, "run_times": ["a search for a fragment's layers with the learned potential PET-MAD (96 atoms): 2,036 s on 16 vCPUs (AMD EPYC).", "anneals by molecular dynamics, and relaxations with a learned potential, and not DFT (86 atoms): 77 s on one shared H100.", "relaxations with a learned potential, and not DFT (86 atoms): 2 s on one shared H100.", "rev-vdW-DF2 relaxation of a slab in our DFT code, 5 runs (86 atoms): 74 to 149 s each on 16 vCPUs (AMD EPYC, Intel Xeon).", "rev-vdW-DF2 single point on a slab in our DFT code, with a search for lower electronic states, 4 runs (86 to 91 atoms): 29 to 984 s each on 16 vCPUs (AMD EPYC, Intel Xeon).", "a search for a fragment's poses with the learned potential PET-MAD (77 atoms): 744 s on 16 vCPUs (AMD EPYC).", "a search for a step's saddles with the learned potential PET-MAD, 3 runs (77 to 91 atoms): 1,220 to 3,752 s each on 16 vCPUs (AMD EPYC, Intel Xeon).", "a search for a fragment's poses among spectators with the learned potential PET-MAD (91 atoms): 607 s on 16 vCPUs (AMD EPYC).", "rev-vdW-DF2 search for a saddle and its ends in our DFT code, with the learned potential PET-MAD choosing the steps (91 atoms): 2,518 s on 16 vCPUs (AMD EPYC).", "r²SCAN+rVV10 single point on a slab in our DFT code, with a search for lower electronic states, 2 runs (86 to 91 atoms): 132 to 1,547 s each on 16 vCPUs (AMD EPYC, Intel Xeon).", "optB88-vdW single point on a slab in our DFT code, with a search for lower electronic states, 2 runs (86 to 91 atoms): 48 to 562 s each on 16 vCPUs (AMD EPYC).", "RPBE single point on a slab in our DFT code, with a search for lower electronic states, 2 runs (86 to 91 atoms): 45 to 306 s each on 16 vCPUs (AMD EPYC, Intel Xeon).", "rev-vdW-DF2 force constants of an adsorbate by finite differences in our DFT code (91 atoms): 1,748 s on 16 vCPUs (Intel Xeon)."]}